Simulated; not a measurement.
{"material": "amorphous La₆₀Ti₃₅Si₅ oxide", "nominal_atomic_percent": {"La": 22.22, "O": 62.96, "Si": 1.85, "Ti": 12.96}, "how_its_cells_were_made": "The learned potential PET-MAD-S 1.6 cooled 6 melts of about 99 atoms (starting temperature 3500 to 4200 K) at 81 to 230 K/ps, with its pressure corrected to DFT's, to 45% of their starting temperature, and then to 300 K in a few ps. VASP, in r²SCAN+rVV10 without spin, then relaxed each glass's atoms and volume at 0 K. Springs kept the hot anions from pairing. So fast a quench leaves more disorder than a real glass has, and the composition may really crystallise or unmix.", "cell": "Number 4 of 6. One cell's values scatter about the glass's.", "atoms_in_the_cell": {"La": 22, "O": 63, "Si": 2, "Ti": 13}, "structure": {"method": "A learned potential's quench, last relaxed in r²SCAN+rVV10 by our DFT code.", "cubic_cell_side_angstrom": 11.296, "positions_angstrom": {"La": [[11.19, 7.62, 2.07], [2.8, 2.45, 4.24], [6.44, 2.31, 3.6], [4.59, 7.83, 7.44], [10.72, 9.79, 7.45], [8.93, 1.19, 9.33], [7.14, 6.94, 1.73], [4.83, 5.55, 4.36], [6.18, 11.18, 6.84], [0.28, 11.1, 3.34], [4.04, 0.07, 1.77], [1.97, 10.07, 10.15], [0.07, 3.24, 7.61], [1.99, 6.02, 10.28], [9.6, 4.4, 10.74], [1.21, 2.14, 0.45], [9.8, 4.43, 4.05], [8.93, 6.06, 7.31], [8.8, 8.68, 4.43], [6.66, 3.54, 7.11], [1.16, 6.51, 5.61], [4.88, 1.86, 9.94]], "O": [[2.89, 0.84, 10.84], [0.57, 5.8, 3.45], [9.8, 9.6, 2.39], [10.14, 8.17, 11.29], [4.1, 0.34, 7.84], [0.81, 9.93, 1.0], [4.67, 9.44, 5.68], [4.47, 3.26, 8.17], [7.95, 4.86, 5.51], [7.13, 7.91, 7.4], [3.45, 8.35, 9.45], [5.56, 10.86, 11.11], [8.22, 10.41, 8.03], [2.55, 4.58, 5.42], [2.04, 0.96, 2.45], [2.24, 11.09, 5.25], [4.74, 2.39, 1.26], [7.6, 5.72, 11.11], [10.76, 4.99, 6.18], [6.84, 5.32, 8.66], [8.33, 2.46, 11.26], [4.63, 0.97, 3.82], [10.22, 7.86, 6.08], [5.04, 3.34, 5.25], [4.55, 5.63, 6.81], [7.7, 1.63, 5.71], [2.68, 4.29, 0.38], [11.14, 2.75, 9.96], [5.36, 4.35, 10.79], [2.03, 4.97, 8.14], [2.1, 6.99, 1.33], [7.03, 10.24, 4.76], [3.35, 4.42, 2.79], [3.2, 7.3, 4.07], [3.85, 9.04, 0.63], [3.89, 9.49, 3.23], [10.5, 0.8, 1.3], [9.96, 10.72, 5.21], [1.35, 11.01, 8.03], [10.64, 6.07, 9.46], [4.78, 6.67, 1.87], [5.7, 9.51, 8.82], [8.57, 11.0, 0.04], [2.25, 2.29, 6.74], [9.1, 6.68, 2.96], [6.74, 1.54, 8.53], [10.79, 10.68, 10.02], [2.34, 8.42, 6.45], [6.04, 4.5, 2.45], [1.11, 8.94, 3.94], [0.84, 3.34, 2.55], [6.4, 7.6, 4.23], [9.12, 3.7, 8.35], [7.04, 8.71, 10.87], [6.46, 9.28, 2.19], [7.09, 0.6, 1.92], [0.24, 5.3, 0.69], [5.32, 6.87, 10.19], [10.66, 2.22, 4.97], [8.77, 2.63, 2.73], [0.65, 8.21, 9.29], [9.32, 8.17, 8.84], [10.2, 1.04, 7.37]], "Si": [[10.52, 7.65, 9.8], [6.29, 5.54, 10.14]], "Ti": [[1.54, 4.88, 2.09], [2.72, 9.23, 4.86], [10.38, 10.25, 0.43], [5.7, 9.24, 4.08], [7.52, 8.92, 8.81], [9.49, 1.12, 5.71], [2.55, 0.5, 6.98], [4.59, 4.14, 1.3], [6.99, 10.33, 0.75], [3.49, 7.81, 2.18], [5.01, 8.74, 10.49], [8.69, 1.43, 1.39], [3.35, 4.23, 7.09]]}}, "density": {"method": "The volume that VASP's r²SCAN+rVV10 gave after the learned potential's quench.", "known_error": "It was 4% from the measured density (root mean square) in 45 oxide glasses and dense films.", "g_per_cm3": 5.46}, "thermal_conductivity": {"method": "Calculated by the harmonic theory of Allen and Feldman, in r²SCAN+rVV10 without spin, by our plane-wave PAW DFT code. That relaxed the cell's atoms again at its volume, to 0.003 eV/Å, and found its force constants by perturbation theory, at 500 eV and Γ. They were interpolated to 4×4×4 wavevectors, with the long-ranged forces of the Born charges. A mode's diffusivity sums its couplings to the others by the heat flux, and we gave that sum's delta function a Gaussian's standard deviation of 0.97 meV, which is four spacings of the lower half of the modes. The modes have Bose–Einstein statistics, and the structure is frozen at every temperature. Anharmonicity, the long free paths of sound waves, any electrons' heat and a film's interfaces are left out.", "known_error": "It usually reads low, and it failed its check on films. For about 55 bulk oxide glasses at room temperature, it gave a median 0.8 of the measured value, and 0.65 to 1.1 for eight in ten. About a quarter of those were measured as diffusivities, which we multiplied by our own heat capacities. For 19 oxide and nitride films the median was 0.8 too, but that range was 0.5 to 1.6, and it predicted the changes between one laboratory's films no better than assuming none. In–Zn and In–Ga–Zn oxides read 0.45 to 0.75, and no oxide of Hf or Zr could be checked. Other temperatures are nearly unchecked, and the cold values can be much lower still, as Si₃N₄'s was at 100 K.", "at_300_k_w_per_m_k": 0.775, "along_x_y_and_z_at_300_k_w_per_m_k": [0.768, 0.801, 0.756], "by_temperature_w_per_m_k": {"100 K": 0.416, "150 K": 0.559, "200 K": 0.658, "250 K": 0.727, "300 K": 0.775, "400 K": 0.833, "500 K": 0.866, "600 K": 0.885}}, "dielectric_response": {"method": "Perturbation theory in r²SCAN+rVV10 by our DFT code, on a shifted 2×2×2 mesh, with the ions' part from the harmonic modes at Γ. One soft mode can dominate that part in a cell.", "known_error": "These weren't themselves checked against measurements. In 356 oxide cells both constants were a median 2% above those of a method in VASP, whose static constant erred by about 25% against measured oxides. That one was 1.6 to 1.8 times too high for five of nine films with much La or Zr, and only 0.4 to 0.6 of the four highest measured constants, those of Nb₂O₅, SrTa₂O₆, LaLuO₃ and a bismuth borate.", "electronic_dielectric_constant": 4.35, "static_dielectric_constant": 23.9, "mean_born_charges_e": {"La": 4.21, "O": -2.48, "Si": 3.53, "Ti": 4.32}}, "notes_on_the_results": {"remarks": ["1 of the 6 melts showed Bragg peaks at first, and ended amorphous only when cooled again, faster."]}, "run_times": ["r²SCAN+rVV10 relaxation, perturbation theory with a field and Allen–Feldman sums in our DFT code (100 atoms): 647 s on 16 vCPUs (AMD EPYC)."]}